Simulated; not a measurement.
{"material": "amorphous SiO₂/largely crystalline HfO₂ with an oxide layer of 75% Zr and 25% Sc", "family": "dipole layers between amorphous silica and largely crystalline hafnia", "design": {"dopant": "Zr", "codopant": "Sc", "share": 25}, "added_cations_1e14_per_cm2": {"Sc": 1.81, "Zr": 5.44}, "method": "Learned potentials made this structure. NEP89 quenched the two films, and PET-MAD relaxed them, and then, with every mass set to 25 u, melted the middle of the stack at 5000 K, held it at 3200 K for 4.5 ps, cooled it to 1400 K in 9 ps and then to 100 K, and relaxed it. r²SCAN at 500 eV (PAW, Γ point, dipole correction) then relaxed it for up to 12 steps, towards 0.12 eV/Å. Atoms tagged 0 stayed where the potentials put them, and those tagged 2 moved as one body. The undoped stacks' and crystalline oxides' values were calculated beforehand in the DFT code, with the same PAW files. A threshold shift is the vacuum step of a blank, which is the same stack with a layer of HfO₂, less this stack's.", "check_against_measurements": "This method missed its check: for six elements, differences between mean shifts were 0.32 V off, where 0.25 was allowed and predicting no change gives 0.44. That supports a large change's direction, and not its size. The other quantities are unchecked. Measured with Sc alone, in other stacks: −0.05 V for a whole film of its oxide, with fixed charge taken out (Adachi et al., ECS Transactions 11(4), 157, 2007). No measured shift was compared for Zr.", "limits": "There is no silicon channel, gate metal or fixed charge, and the layer was put at the interface by hand. The potentials have no explicit long-range electrostatics. PET-MAD's energies favour large dipoles more than r²SCAN's do, so it probably exaggerates differences between layers. The slab's free faces can set its gap. The melt's height is fixed by an assumed volume for each oxide, which the added thickness mostly repeats.", "note": "This is one small glass. Its step scatters from glass to glass by 0.6 to 1.2 V, depending on the layer, so only the mean of many is a prediction. A state's shares are as the DFT code divides it among the atoms, and another division would give other shares.", "zero_of_the_shifts": "The blank only adds HfO₂ to HfO₂, which should shift nothing, yet its vacuum step lies 0.26 ± 0.05 V from that of the stack with no layer, for an unknown cause. So the zero of these shifts is unsure by about that much, and those from the blank were mostly more negative than the measured ones. This layer's mean shift is negative from the blank and positive from the stack with no layer, so the calculation doesn't show which way it moves a threshold.", "threshold_shift_of_all_cells_V": {"mean": -0.095, "standard_error": 0.066, "cells": 127, "mean_from_the_stack_with_no_layer": 0.167}, "r2SCAN": {"vacuum_step_hafnia_less_silica_eV": -1.1, "slab_gap_eV": 3.776, "highest_filled_state_shares": {"Si": 0.0, "O": 0.95, "Hf": 0.04, "Zr": 0.01, "Sc": 0.0}, "lowest_empty_state_shares": {"Si": 0.02, "O": 0.33, "Hf": 0.0, "Zr": 0.58, "Sc": 0.06}, "threshold_shift_V": -0.273, "largest_force_left_eV_per_angstrom": 0.063, "dopants": {"Sc": {"effective_coordination_number": 4.66, "oxygen_bond_angstrom": 2.017, "share_of_its_oxygens_on_Si": 0.56, "share_of_its_oxygens_on_Hf": 0.44}, "Zr": {"effective_coordination_number": 5.15, "oxygen_bond_angstrom": 2.073, "share_of_its_oxygens_on_Si": 0.32, "share_of_its_oxygens_on_Hf": 0.56}}, "Si_O_Si_bridges": 41, "oxygens_on_one_Si": 14, "O_O_bonds": 0}, "structure_from_the_learned_potentials": {"cell_angstrom": [10.5, 10.5, 29.0], "elements": "Si Si Si O Si O Si O O O O Si Si Si Si O O Si O Si Si O O Si O Si O O Si O O Si O Si O Si Si O Si Si Si O O O O O O O O Si O O O O Si O O O O O O O O O O O O O O O O O O Hf Hf O O O O O O O O O Hf O O O O O O O O Hf O O O Hf O Hf O O Hf O Hf Hf Hf O O O Hf O O Hf Hf O O Hf O O Hf Hf O O O Hf Hf O O Hf Hf O Hf O O O O Hf Hf O O Hf O O O O O Zr Zr Zr O O Zr Zr O O Sc O Sc O Zr O O O O O O", "tags": "10111100011101110101110110100110100001000111000001010100100100000101011121111211211122212221211122121122112222222211222211212111121121211212122111111111111111111111111", "positions_angstrom": [[4.065, 5.726, 10.998], [4.583, 10.281, 6.132], [6.943, 4.279, 14.14], [9.988, 3.146, 11.635], [9.3, 7.274, 12.042], [8.215, 4.182, 10.091], [7.96, 3.932, 8.517], [3.571, 0.845, 5.374], [2.392, 4.998, 7.636], [2.352, 1.762, 16.334], [6.1, 7.063, 9.642], [5.023, 10.235, 14.683], [2.43, 1.911, 5.891], [10.143, 1.618, 12.15], [5.234, 2.958, 10.439], [2.834, 0.658, 9.75], [4.439, 0.126, 7.735], [3.993, 3.584, 12.973], [9.932, 1.533, 7.39], [8.81, 4.241, 11.589], [7.62, 0.901, 10.955], [7.457, 5.766, 14.623], [4.771, 2.489, 8.912], [1.643, 10.261, 10.444], [5.192, 4.607, 10.496], [3.667, 1.329, 8.536], [3.156, 6.179, 9.75], [2.744, 3.464, 5.462], [8.448, 7.494, 6.688], [7.348, 3.385, 15.401], [0.616, 0.786, 11.159], [3.612, 7.319, 6.419], [4.303, 2.563, 11.73], [7.721, 10.218, 5.95], [0.664, 5.128, 5.77], [2.115, 6.365, 8.467], [6.062, 6.389, 8.157], [8.604, 1.008, 12.247], [2.249, 4.91, 6.011], [8.604, 1.15, 8.244], [9.87, 1.815, 5.786], [5.314, 4.015, 13.881], [0.755, 9.318, 9.406], [9.274, 7.948, 10.546], [9.361, 3.34, 5.449], [0.924, 1.578, 5.321], [7.606, 2.42, 8.059], [9.434, 7.773, 7.966], [8.337, 8.736, 5.648], [10.32, 7.982, 9.284], [4.711, 6.505, 7.297], [4.768, 10.367, 18.143], [7.852, 10.403, 7.563], [9.203, 7.739, 15.478], [9.651, 4.77, 6.192], [9.295, 4.494, 7.765], [0.738, 6.64, 9.251], [6.132, 10.405, 5.605], [3.072, 6.178, 5.362], [6.619, 2.169, 10.755], [4.128, 8.732, 5.832], [7.008, 7.414, 7.382], [8.808, 6.131, 5.858], [6.715, 4.896, 8.147], [2.352, 7.602, 7.428], [10.422, 7.857, 12.972], [8.712, 0.802, 5.207], [2.389, 9.333, 11.521], [2.51, 1.845, 7.518], [8.77, 0.88, 9.795], [7.666, 3.968, 12.714], [9.452, 5.683, 11.879], [8.623, 1.635, 23.72], [0.642, 7.944, 18.61], [1.792, 0.946, 14.666], [0.357, 1.673, 13.576], [2.227, 8.89, 19.18], [8.593, 3.386, 21.765], [2.502, 7.774, 14.322], [5.461, 1.166, 15.325], [0.939, 8.621, 23.793], [1.882, 6.175, 19.065], [4.452, 4.914, 20.082], [9.627, 5.249, 20.268], [4.748, 5.123, 22.25], [8.627, 8.628, 23.729], [8.59, 10.375, 21.773], [10.077, 9.577, 17.885], [5.868, 3.377, 21.953], [3.378, 1.628, 23.732], [8.596, 6.886, 21.764], [2.031, 1.313, 19.651], [0.623, 6.88, 21.964], [5.694, 3.419, 19.249], [9.172, 6.794, 18.239], [1.245, 7.116, 16.721], [3.379, 8.619, 23.72], [7.337, 6.877, 23.346], [2.976, 3.699, 18.063], [10.003, 5.132, 22.251], [6.926, 7.408, 16.677], [7.286, 4.66, 19.613], [7.332, 3.381, 23.346], [3.344, 6.857, 21.772], [7.905, 6.659, 19.8], [8.828, 10.164, 19.431], [10.003, 8.626, 22.263], [3.338, 10.38, 21.775], [3.339, 3.368, 21.766], [3.377, 5.114, 23.726], [10.004, 1.629, 22.258], [0.937, 1.63, 23.788], [0.934, 5.129, 23.784], [7.335, 10.379, 23.354], [3.477, 10.403, 19.594], [2.938, 5.03, 15.968], [0.616, 3.379, 21.967], [2.088, 10.375, 23.363], [6.188, 8.624, 23.777], [0.617, 10.376, 21.98], [9.051, 3.423, 19.626], [3.882, 6.856, 19.545], [6.182, 5.128, 23.775], [7.54, 9.73, 14.9], [8.624, 5.136, 23.716], [2.26, 3.155, 19.817], [7.074, 1.8, 16.622], [5.416, 3.128, 17.29], [4.673, 1.881, 20.096], [2.087, 6.871, 23.356], [9.09, 10.022, 16.095], [9.962, 8.611, 20.18], [4.747, 1.628, 22.256], [7.558, 10.299, 17.621], [6.185, 1.634, 23.779], [9.594, 1.524, 20.13], [7.41, 8.746, 19.63], [4.755, 8.623, 22.253], [1.372, 5.041, 17.433], [5.863, 10.378, 21.969], [7.503, 2.421, 18.574], [2.087, 3.375, 23.354], [5.869, 6.873, 21.955], [0.521, 3.658, 18.869], [7.73, 7.607, 12.549], [4.578, 7.16, 11.688], [5.023, 6.794, 14.445], [6.751, 7.883, 14.692], [3.647, 6.988, 15.763], [3.748, 3.109, 16.126], [6.735, 10.059, 10.813], [4.602, 8.678, 20.174], [8.641, 6.101, 16.388], [5.951, 8.723, 18.051], [4.089, 7.479, 17.649], [5.485, 9.321, 13.274], [0.598, 7.971, 14.81], [5.1, 9.015, 15.772], [3.517, 8.578, 12.861], [3.36, 4.928, 12.257], [6.346, 8.197, 11.22], [10.152, 4.828, 16.462], [5.971, 6.814, 19.104], [8.956, 1.434, 16.145], [0.55, 9.932, 15.229], [3.08, 2.813, 14.068], [3.445, 10.395, 14.144]]}, "structure_after_r2SCAN": {"cell_angstrom": [10.5, 10.5, 29.0], "elements": "Si Si Si O Si O Si O O O O Si Si Si Si O O Si O Si Si O O Si O Si O O Si O O Si O Si O Si Si O Si Si Si O O O O O O O O Si O O O O Si O O O O O O O O O O O O O O O O O O Hf Hf O O O O O O O O O Hf O O O O O O O O Hf O O O Hf O Hf O O Hf O Hf Hf Hf O O O Hf O O Hf Hf O O Hf O O Hf Hf O O O Hf Hf O O Hf Hf O Hf O O O O Hf Hf O O Hf O O O O O Zr Zr Zr O O Zr Zr O O Sc O Sc O Zr O O O O O O", "tags": "10111100011101110101110110100110100001000111000001010100100100000101011121111211211122212221211122121122112222222211222211212111121121211212122111111111111111111111111", "positions_angstrom": [[4.019, 5.559, 11.005], [4.583, 10.281, 6.132], [6.851, 3.959, 14.096], [9.947, 2.997, 11.641], [9.23, 7.127, 12.021], [8.202, 4.112, 10.094], [7.96, 3.932, 8.517], [3.571, 0.845, 5.374], [2.392, 4.998, 7.636], [2.249, 1.425, 16.259], [6.047, 7.025, 9.648], [4.895, 9.92, 14.626], [2.43, 1.911, 5.891], [10.1, 1.482, 12.19], [5.246, 2.855, 10.452], [2.798, 0.627, 9.717], [4.439, 0.126, 7.735], [3.897, 3.345, 12.923], [9.932, 1.533, 7.39], [8.767, 4.088, 11.602], [7.618, 0.777, 10.934], [7.35, 5.438, 14.59], [4.771, 2.489, 8.912], [1.635, 10.2, 10.419], [5.211, 4.498, 10.553], [3.667, 1.329, 8.536], [3.139, 6.072, 9.754], [2.744, 3.464, 5.462], [8.448, 7.494, 6.688], [7.24, 3.014, 15.325], [0.654, 0.677, 11.259], [3.612, 7.319, 6.419], [4.264, 2.374, 11.662], [7.721, 10.218, 5.95], [0.664, 5.128, 5.77], [2.115, 6.365, 8.467], [6.062, 6.389, 8.157], [8.579, 0.833, 12.241], [2.249, 4.91, 6.011], [8.604, 1.15, 8.244], [9.87, 1.815, 5.786], [5.226, 3.724, 13.838], [0.674, 9.315, 9.4], [9.231, 7.804, 10.532], [9.361, 3.34, 5.449], [0.924, 1.578, 5.321], [7.606, 2.42, 8.059], [9.434, 7.773, 7.966], [8.337, 8.736, 5.648], [10.291, 7.948, 9.298], [4.711, 6.505, 7.297], [4.636, 9.962, 18.067], [7.852, 10.403, 7.563], [9.079, 7.412, 15.36], [9.651, 4.77, 6.192], [9.295, 4.494, 7.765], [0.746, 6.635, 9.257], [6.132, 10.405, 5.605], [3.072, 6.178, 5.362], [6.615, 2.039, 10.735], [4.128, 8.732, 5.832], [7.008, 7.414, 7.382], [8.808, 6.131, 5.858], [6.715, 4.896, 8.147], [2.352, 7.602, 7.428], [10.367, 7.737, 12.918], [8.712, 0.802, 5.207], [2.397, 9.179, 11.392], [2.51, 1.845, 7.518], [8.781, 0.836, 9.785], [7.596, 3.727, 12.668], [9.388, 5.528, 11.941], [8.467, 1.198, 23.638], [0.514, 7.525, 18.546], [1.662, 0.646, 14.611], [0.217, 1.528, 13.66], [2.082, 8.499, 19.085], [8.436, 2.949, 21.684], [2.4, 7.431, 14.239], [5.308, 0.853, 15.27], [0.782, 8.184, 23.712], [1.758, 5.767, 18.958], [4.292, 4.476, 20.004], [9.488, 4.822, 20.183], [4.591, 4.686, 22.168], [8.47, 8.191, 23.648], [8.434, 9.938, 21.692], [9.938, 9.147, 17.811], [5.711, 2.94, 21.872], [3.221, 1.191, 23.65], [8.44, 6.449, 21.682], [1.918, 0.924, 19.567], [0.466, 6.443, 21.882], [5.565, 2.999, 19.192], [9.035, 6.375, 18.164], [1.092, 6.727, 16.634], [3.222, 8.182, 23.638], [7.18, 6.44, 23.264], [2.868, 3.306, 17.975], [9.847, 4.695, 22.169], [6.834, 7.083, 16.616], [7.151, 4.233, 19.564], [7.175, 2.944, 23.264], [3.188, 6.42, 21.69], [7.763, 6.225, 19.724], [8.691, 9.735, 19.355], [9.847, 8.19, 22.181], [3.181, 9.943, 21.693], [3.182, 2.931, 21.684], [3.22, 4.678, 23.644], [9.847, 1.192, 22.176], [0.78, 1.193, 23.706], [0.777, 4.692, 23.702], [7.178, 9.942, 23.272], [3.344, 9.994, 19.514], [2.845, 4.67, 15.896], [0.459, 2.942, 21.886], [1.932, 9.938, 23.281], [6.031, 8.188, 23.696], [0.46, 9.94, 21.898], [8.926, 2.997, 19.535], [3.764, 6.429, 19.445], [6.026, 4.691, 23.693], [7.386, 9.454, 14.884], [8.467, 4.699, 23.635], [2.132, 2.763, 19.727], [6.963, 1.424, 16.551], [5.315, 2.752, 17.228], [4.554, 1.443, 20.022], [1.93, 6.434, 23.275], [8.987, 9.681, 16.042], [9.828, 8.175, 20.102], [4.59, 1.192, 22.174], [7.437, 9.921, 17.575], [6.028, 1.197, 23.697], [9.453, 1.097, 20.044], [7.282, 8.306, 19.554], [4.598, 8.186, 22.171], [1.257, 4.637, 17.324], [5.706, 9.941, 21.887], [7.367, 2.016, 18.507], [1.931, 2.938, 23.273], [5.712, 6.436, 21.873], [0.4, 3.253, 18.769], [7.657, 7.426, 12.529], [4.518, 6.967, 11.712], [4.957, 6.451, 14.398], [6.66, 7.568, 14.656], [3.548, 6.621, 15.668], [3.668, 2.752, 16.048], [6.748, 9.932, 10.792], [4.465, 8.251, 20.083], [8.573, 5.756, 16.296], [5.822, 8.326, 17.997], [3.968, 7.093, 17.562], [5.375, 9.054, 13.199], [0.51, 7.662, 14.769], [4.962, 8.675, 15.681], [3.37, 8.335, 12.798], [3.279, 4.708, 12.218], [6.244, 8.111, 11.271], [10.047, 4.45, 16.332], [5.833, 6.373, 19.01], [8.865, 1.088, 16.147], [0.449, 9.623, 15.176], [2.986, 2.528, 13.984], [3.316, 10.077, 14.088]]}, "run_times": ["melt and quench of 2 cells with the learned potential PET-MAD, 64 runs (167 atoms): 2,352 to 5,204 s each on 4 vCPUs (AMD EPYC, Intel Xeon).", "r²SCAN relaxation, 128 runs (167 atoms): 99 to 1,208 s each on 16 vCPUs (AMD EPYC, Intel Xeon).", "HSE06 single point, 4 runs (167 atoms): 460 to 646 s each on 16 vCPUs (AMD EPYC)."]}